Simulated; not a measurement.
{"capacitor": "A film of polar (Pca2₁) Hf₀.₅Zr₀.₅O₂ (001), 8 cation planes thick, at the polar bulk's lattice, on Ti-ended TiN(111) and under Ta-ended TaN(111)", "model": "It's a periodic stack at 0 K, which starts as one domain with abrupt, coherent interfaces, though the search may move their outermost anions. The two electrodes' slabs touch across the cell's boundary, which shorts the capacitor. The cell's area is 79.2 Å², each plane has 6 of the film's cations, and the electrodes are strained onto it. The alloy is one ordered arrangement, with the same composition in every layer, so its gap can differ from a random alloy's. Unless a change is named, the film starts stoichiometric, with each face ending in half of a plane of O, one for each outermost cation. Polarisation is counted from the cubic fluorite's, with every O kept between its two planes of cations.", "method": "Plane-wave PAW DFT in VASP 6.6.1 at 520 eV, with 2 irreducible k-points, Gaussian smearing of 0.15 eV and no spin. For each face the learned potential PET-MAD proposed structures, from a basin-hopping search of the registry and the outermost atoms' places, at one orientation of the electrode. Where it found several low ones, they were ranked by three DFT steps each, in a film of 6 cation planes whose middle was held as in the bulk. PET-MAD alone chose the two electrodes' registry on each other. The whole stack's atoms and its third cell vector were then relaxed in r²SCAN+rVV10, with PET-MAD proposing the steps. Every other method is a single point on that structure. A barrier is the distance from the Fermi level to the film's band edge, extrapolated to its outermost cations along the straight line of the electrostatic potential at its middle's atoms, whose slope is the field. In a polar (001) fluorite that line is fitted with a tail from each face, which falls to 31% a plane, so its field is the one that the middle would have without the faces' distortions. r²SCAN+rVV10's edges are those of a crystal that repeats the film's middle, on a Γ-centred mesh and without spin–orbit coupling. Each other method's edges are those, moved by its difference from r²SCAN+rVV10 in the bulk. r²SCAN+rVV10, PBEsol, LDA and RPBE, whose gaps are too small, are each self-consistent in the whole stack, as is TASK, whose gap is wider. The values with HSE06's edges keep r²SCAN+rVV10's potential and Fermi level in the stack. The polarisation is the Berry phase of the crystal that repeats the middle, and the displacement field adds the electrons' response to the film's field, by PBEsol's optical permittivity. A layer's offset is null where it lacks a fifth or more of the bulk's anions. A contact is a pair within 1.2 times the sum of its covalent radii, and isn't a bond where anions lie between two metals.", "known_errors": "These ideal interfaces miss our marks against measured ones, which are rough, oxidised and full of defects. Our 52 barriers with HSE06's edges are a mean of 0.6 eV (28%) off, counting three that we couldn't calculate as wholly wrong, and their changes between electrodes 0.47 eV (94%), with 71% of signs right. In GaN the Fermi level always came out too near the valence band, by up to 1.2 eV. In our own tests, HSE06 in the whole stack differed from its edges alone by a mean of 0.15 eV, and by up to 0.7 (25%). An electrode twice as thick moved two stacks' barriers by up to 0.07 eV (3%), and Quantum ESPRESSO matched VASP's PBEsol barriers to a mean of 0.01 eV (under 1%). The barriers' changes on switching also miss our mark. Eight are a mean of 0.7 eV (130%) from measured ones, which is worse than guessing no change. SrRuO₃'s screening length on BaTiO₃ is 2.1 and 3.4 times two measured ones. An electrode twice as thick moved two stacks' changes by 0.05 eV (14 and 10%). The four built-in voltages that we checked against measurements were a mean of 1.3 V (about 190%) off, and two had the wrong sign. These energies have no measured values to be checked against. Faces of nearly the same energy can have very different barriers, and the search can miss a lower one. Between HfO₂, Hf₀.₅Zr₀.₅O₂ and ZrO₂ on one electrode, beyond the usual shift between those films, 30% of the barriers differed by over 0.25 eV (14% of their mean), and the worst by 2.5 eV, which can reverse the change on switching. So such a difference may come from the face that was found, and not from the film or electrode.", "numerical_checks": {"polarised_upwards": "The relaxation took 9 DFT points, and left a largest force of 0.031 eV/Å. With the faces' tails fitted, r²SCAN+rVV10's voltage across the film, as the top's barrier less the bottom's, is 0.79 V, where a plain line gives 0.62. A single point with spin ended with moments of up to 0.28 µB, on Ti, and an energy 0.049 eV a cell lower. A finer k-mesh moves PBEsol's barriers by up to 0.023 eV (0.6% of its gap), and the voltage across the film from 0.712 to 0.734 V (by 3%). Spin moves r²SCAN+rVV10's barriers by up to 0.010 eV (0.2% of its gap), and the voltage across the film from 0.786 to 0.776 V (by 1%).", "polarised_downwards": "The relaxation took 19 DFT points, and left a largest force of 0.046 eV/Å. With the faces' tails fitted, r²SCAN+rVV10's voltage across the film, as the top's barrier less the bottom's, is 0.66 V, where a plain line gives 0.46. A single point with spin ended with moments of up to 0.27 µB, on Ti, and an energy 0.050 eV a cell lower. A finer k-mesh moves PBEsol's barriers by up to 0.008 eV (0.2% of its gap), and the voltage across the film from 0.550 to 0.559 V (by 2%). Spin moves r²SCAN+rVV10's barriers by up to 0.014 eV (0.3% of its gap), and the voltage across the film from 0.658 to 0.644 V (by 2%)."}, "the_film's_bulk": {"lattice": "stress-free", "atoms_in_its_cell": 12, "that_cell's_r²SCAN+rVV10_edges_A": [5.245, 5.035, 5.057], "angles_deg": [90.0, 90.0, 90.0], "gaps_eV": {"r²SCAN+rVV10": 4.59, "PBEsol": 4.03, "LDA": 3.97, "RPBE": 4.14, "TASK": 5.33, "HSE06": 5.75}, "the_polar_phase's_r²SCAN+rVV10_polarisation_across_the_film_uC_per_cm2": 54.7, "its_PBEsol_optical_permittivity": 5.22}, "the_bottom_electrode": {"crystal": "rock-salt TiN", "face": "Ti-ended TiN(111)", "r²SCAN+rVV10_bulk_a_b_c_A": [4.222, 4.222, 4.222], "principal_strains_to_fit_the_film_percent": [1.4, 1.2], "atomic_planes": 7, "atoms_in_its_first_plane": {"Ti": 10}}, "the_top_electrode": {"crystal": "rock-salt TaN", "face": "Ta-ended TaN(111)", "r²SCAN+rVV10_bulk_a_b_c_A": [4.387, 4.387, 4.387], "principal_strains_to_fit_the_film_percent": [-2.4, -2.6], "atomic_planes": 7, "atoms_in_its_first_plane": {"Ta": 10}}, "on_switching": {"about": "Each polarity has its own lowest interfaces, so these include any change in their bonding or registry, which a real electrode may not follow. The effective screening length is ε₀ times the barrier's change over the displacement field's, and is negative where that bonding outweighs the imperfect screening.", "the_bottom_electrode": {"electron_barrier_with_the_polarisation_pointing_away_less_towards_it_eV": {"r²SCAN+rVV10": 0.67, "PBEsol": 0.57, "LDA": 0.53, "RPBE": 0.59, "TASK": 0.81, "the_methods_agree_in_sign": "yes", "PBEsol_on_a_finer_k-mesh": 0.56, "r²SCAN+rVV10_with_spin": 0.68}, "r²SCAN+rVV10_effective_screening_length_A": 0.054}, "the_top_electrode": {"electron_barrier_with_the_polarisation_pointing_away_less_towards_it_eV": {"r²SCAN+rVV10": -0.8, "PBEsol": -0.74, "LDA": -0.73, "RPBE": -0.75, "TASK": -0.89, "the_methods_agree_in_sign": "yes", "PBEsol_on_a_finer_k-mesh": -0.73, "r²SCAN+rVV10_with_spin": -0.81}, "r²SCAN+rVV10_effective_screening_length_A": -0.064}, "built-in_voltage_as_the_top's_electron_barrier_less_the_bottom's_interpolated_to_no_displacement_field_V": {"r²SCAN+rVV10": 0.71, "PBEsol": 0.62, "LDA": 0.61, "RPBE": 0.66, "TASK": 0.84, "the_methods_agree_in_sign": "yes"}, "mean_of_the_two_electron_barriers_upwards_less_downwards_eV": {"r²SCAN+rVV10": 0.73, "PBEsol": 0.66, "LDA": 0.63, "RPBE": 0.67, "TASK": 0.85, "the_methods_agree_in_sign": "yes"}, "energy_polarised_upwards_less_downwards_J_per_m2": {"r²SCAN+rVV10": -0.47, "PBEsol": -0.42, "LDA": -0.36, "RPBE": -0.46, "the_methods_agree_in_sign": "yes", "PBEsol_on_a_finer_k-mesh": -0.41, "r²SCAN+rVV10_with_spin": -0.46}, "r²SCAN+rVV10_voltage_on_the_top_electrode_that_would_make_both_equally_stable_to_first_order_V": 0.42}, "polarised_upwards": {"outcome": "It stays polar, with 113% of the bulk's polarisation across its middle.", "between_the_outermost_cation_planes_A": 17.6, "barriers_at_the_bottom_and_top_eV": {"HSE06's edges on r²SCAN+rVV10's line-up": {"for_electrons": [1.44, 2.22], "for_holes": [4.34, 3.56]}, "r²SCAN+rVV10": {"for_electrons": [1.02, 1.8], "for_holes": [3.61, 2.82]}, "PBEsol": {"for_electrons": [0.85, 1.56], "for_holes": [3.2, 2.49]}, "LDA": {"for_electrons": [0.8, 1.52], "for_holes": [3.21, 2.48]}, "RPBE": {"for_electrons": [0.88, 1.63], "for_holes": [3.29, 2.54]}, "TASK": {"for_electrons": [1.27, 2.15], "for_holes": [4.08, 3.21]}, "PBEsol_on_a_finer_k-mesh": {"for_electrons": [0.83, 1.56], "for_holes": [3.22, 2.49]}, "r²SCAN+rVV10_with_spin": {"for_electrons": [1.03, 1.8], "for_holes": [3.6, 2.82]}}, "upward_field_in_the_film_MV_per_cm": {"r²SCAN+rVV10": 4.5, "PBEsol": 4.0, "LDA": 4.1, "RPBE": 4.3, "TASK": 5.0}, "r²SCAN+rVV10_in_the_middle": {"upward_polarisation_of_its_structure_at_no_field_uC_per_cm2": 61.6, "upward_displacement_field_uC_per_cm2": 63.7, "strain_across_the_film_percent": -0.3}, "r²SCAN+rVV10_cation_planes_from_the_bottom": {"height_A": [0.0, 2.49, 5.02, 7.54, 10.06, 12.58, 15.09, 17.6], "cations'_offset_above_their_layer's_anions_A": [null, 0.31, 0.32, 0.32, 0.32, 0.33, 0.32, null], "that_offset_in_the_bulk_A": [0.29, 0.29, 0.29, 0.29, 0.29, 0.29, 0.29, 0.29], "states_at_the_Fermi_level_per_eV_and_cation": [0.19, 0.0083, 0.00088, 7.2e-05, 5.5e-05, 0.00072, 0.008, 0.19], "cations'_mean_Bader_charge_e": [2.23, 2.66, 2.67, 2.67, 2.67, 2.67, 2.66, 2.16]}, "r²SCAN+rVV10_interfaces": {"bottom": {"outermost_cations_to_the_electrode's_first_plane_A": 2.8, "that_plane's_buckling_A": 0.16, "outermost_non-metals'_heights_beyond_those_cations_A": {"O": [1.42, 1.47, 1.53, 1.55, 1.69, 1.7]}, "contacts_from_the_film_to_the_electrode": [{"pair": "O–Ti", "per_nm2": 22.7, "shortest_and_mean_A": [2.07, 2.15]}, {"pair": "Zr–Ti", "per_nm2": 13.9, "shortest_and_mean_A": [2.94, 3.49]}, {"pair": "Hf–Ti", "per_nm2": 13.9, "shortest_and_mean_A": [2.96, 3.47]}], "Bader_charge_of_the_electrode's_nearer_half_e_per_nm2": 6.12, "outermost_non-metals'_mean_Bader_charges_e": {"O": -1.4}, "search": "PET-MAD relaxed 192 structures, and DFT tried 4. In J/m² over the chosen one they had 0.05, 0.00, 0.08, 0.08 in r²SCAN+rVV10, roughly, and -0.01, 0.00, 0.02, 0.09 on PET-MAD."}, "top": {"outermost_cations_to_the_electrode's_first_plane_A": 2.55, "that_plane's_buckling_A": 0.35, "outermost_non-metals'_heights_beyond_those_cations_A": {"O": [0.3, 0.31, 0.53, 0.53, 0.94, 0.99]}, "contacts_from_the_film_to_the_electrode": [{"pair": "O–Ta", "per_nm2": 10.1, "shortest_and_mean_A": [2.0, 2.13]}, {"pair": "Zr–Ta", "per_nm2": 15.1, "shortest_and_mean_A": [2.89, 3.31]}, {"pair": "Hf–Ta", "per_nm2": 15.1, "shortest_and_mean_A": [2.91, 3.35]}], "Bader_charge_of_the_electrode's_nearer_half_e_per_nm2": 1.27, "outermost_non-metals'_mean_Bader_charges_e": {"O": -1.32}, "search": "PET-MAD relaxed 192 structures, and DFT tried 4. In J/m² over the chosen one they had 0.05, 0.47, 0.44, 0.00 in r²SCAN+rVV10, roughly, and -0.09, -0.09, -0.05, 0.00 on PET-MAD."}}, "r²SCAN+rVV10_structure": {"formula": "O96Hf24Zr24Ta40N60Ti40", "cell_A": [[5.245, 0.0, 0.0], [0.005, 15.105, 0.0], [-0.944, 4.624, 40.322]], "only_these_atoms_are_printed": "those from 0.7 Å inside the outermost cations' planes to 3.7 Å outside", "atoms_x_y_z_A": "Ti 3.40 11.97 -2.88; Ti 0.79 10.45 -2.86; Ti 0.71 13.50 -2.84; Ti 0.75 4.46 -2.81; Ti 3.40 2.86 -2.80; Ti 3.25 14.99 -2.79; Ti 0.66 1.40 -2.78; Ti 3.30 8.97 -2.76; Ti 3.36 5.93 -2.74; Ti 0.74 7.44 -2.73; O 1.69 12.01 -1.70; O 4.31 10.53 -1.69; O 4.21 1.27 -1.55; O 1.43 14.93 -1.53; O 4.11 13.52 -1.47; O 1.43 9.03 -1.42; Hf 5.09 14.99 -0.06; Zr 2.54 2.44 -0.02; Zr 2.51 7.53 -0.02; Hf 5.17 4.94 -0.01; Hf 5.19 9.89 0.05; Zr 2.57 12.54 0.07; O 3.45 5.88 0.63; O 0.80 1.49 0.68; Hf 0.36 2.56 17.52; Hf 0.13 12.57 17.57; Zr 2.91 4.77 17.58; Zr 2.72 9.97 17.59; Hf 0.28 7.63 17.64; Zr 2.93 14.79 17.68; O 4.62 10.69 17.90; O 2.04 11.91 17.91; O 1.78 6.33 18.12; O 4.31 1.16 18.13; O 1.73 1.25 18.53; O 4.45 6.09 18.59; Ta 4.53 10.59 19.93; Ta 1.91 12.03 19.97; Ta 1.71 2.98 20.09; Ta 4.30 1.52 20.09; Ta 4.30 4.54 20.14; Ta 1.80 6.03 20.14; Ta 4.34 13.53 20.25; Ta 1.68 0.01 20.27; Ta 4.28 7.50 20.27; Ta 1.80 9.05 20.28"}}, "polarised_downwards": {"outcome": "It stays polar, with 89% of the bulk's polarisation across its middle, though at a face it became distorted.", "between_the_outermost_cation_planes_A": 17.44, "barriers_at_the_bottom_and_top_eV": {"HSE06's edges on r²SCAN+rVV10's line-up": {"for_electrons": [0.77, 1.43], "for_holes": [4.97, 4.31]}, "r²SCAN+rVV10": {"for_electrons": [0.35, 1.0], "for_holes": [4.23, 3.57]}, "PBEsol": {"for_electrons": [0.28, 0.83], "for_holes": [3.73, 3.18]}, "LDA": {"for_electrons": [0.27, 0.79], "for_holes": [3.69, 3.17]}, "RPBE": {"for_electrons": [0.29, 0.87], "for_holes": [3.83, 3.25]}, "TASK": {"for_electrons": [0.46, 1.26], "for_holes": [4.85, 4.05]}, "PBEsol_on_a_finer_k-mesh": {"for_electrons": [0.27, 0.83], "for_holes": [3.74, 3.18]}, "r²SCAN+rVV10_with_spin": {"for_electrons": [0.35, 0.99], "for_holes": [4.23, 3.59]}}, "upward_field_in_the_film_MV_per_cm": {"r²SCAN+rVV10": 3.8, "PBEsol": 3.2, "LDA": 3.0, "RPBE": 3.4, "TASK": 4.6}, "r²SCAN+rVV10_in_the_middle": {"upward_polarisation_of_its_structure_at_no_field_uC_per_cm2": -48.7, "upward_displacement_field_uC_per_cm2": -47.0, "strain_across_the_film_percent": 0.2}, "r²SCAN+rVV10_cation_planes_from_the_bottom": {"height_A": [0.0, 2.31, 4.82, 7.35, 9.89, 12.42, 14.95, 17.44], "cations'_offset_above_their_layer's_anions_A": [null, -0.17, -0.26, -0.26, -0.26, -0.26, -0.25, null], "that_offset_in_the_bulk_A": [-0.29, -0.29, -0.29, -0.29, -0.29, -0.29, -0.29, -0.29], "states_at_the_Fermi_level_per_eV_and_cation": [0.31, 0.058, 0.014, 0.0011, 0.00033, 0.0019, 0.016, 0.28], "nearest_phase_of_each_pair_of_neighbouring_layers": ["distorted", "polar downwards", "polar downwards", "polar downwards", "polar downwards", "polar downwards", "polar downwards"], "cations'_mean_Bader_charge_e": [1.96, 2.54, 2.64, 2.67, 2.67, 2.67, 2.67, 2.26]}, "r²SCAN+rVV10_interfaces": {"bottom": {"outermost_cations_to_the_electrode's_first_plane_A": 2.63, "that_plane's_buckling_A": 0.19, "outermost_non-metals'_heights_beyond_those_cations_A": {"O": [1.25, 1.27, 1.28, 1.28, 1.46, 1.55]}, "contacts_from_the_film_to_the_electrode": [{"pair": "O–Ti", "per_nm2": 22.7, "shortest_and_mean_A": [2.09, 2.18]}, {"pair": "Hf–Ti", "per_nm2": 12.6, "shortest_and_mean_A": [2.87, 3.27]}, {"pair": "Zr–Ti", "per_nm2": 13.9, "shortest_and_mean_A": [2.88, 3.37]}], "the_film_is_reconstructed_here": "Its atoms under the outermost cations lie up to 0.9 Å from the bulk's sites.", "Bader_charge_of_the_electrode's_nearer_half_e_per_nm2": 5.8, "outermost_non-metals'_mean_Bader_charges_e": {"O": -1.41}, "search": "PET-MAD relaxed 192 structures, and DFT tried 4. In J/m² over the chosen one they had 0.00, 0.08, 0.08, 0.11 in r²SCAN+rVV10, roughly, and 0.00, 0.01, 0.04, 0.08 on PET-MAD."}, "top": {"outermost_cations_to_the_electrode's_first_plane_A": 2.78, "that_plane's_buckling_A": 0.1, "outermost_non-metals'_heights_beyond_those_cations_A": {"O": [1.43, 1.43, 1.45, 1.49, 1.53, 1.56]}, "contacts_from_the_film_to_the_electrode": [{"pair": "O–Ta", "per_nm2": 22.7, "shortest_and_mean_A": [2.11, 2.18]}, {"pair": "Hf–Ta", "per_nm2": 13.9, "shortest_and_mean_A": [2.9, 3.5]}, {"pair": "Zr–Ta", "per_nm2": 13.9, "shortest_and_mean_A": [2.97, 3.44]}], "Bader_charge_of_the_electrode's_nearer_half_e_per_nm2": 4.97, "outermost_non-metals'_mean_Bader_charges_e": {"O": -1.35}, "search": "PET-MAD relaxed 192 structures, and DFT tried 3. In J/m² over the chosen one they had 0.03, 0.00, 0.03 in r²SCAN+rVV10, roughly, and -0.04, 0.00, 0.06 on PET-MAD."}}, "r²SCAN+rVV10_structure": {"formula": "O96Hf24Zr24Ti40N60Ta40", "cell_A": [[5.245, 0.0, 0.0], [0.005, 15.105, 0.0], [-0.182, 7.259, 40.39]], "only_these_atoms_are_printed": "those from 0.7 Å inside the outermost cations' planes to 3.7 Å outside", "atoms_x_y_z_A": "N 0.16 9.14 -3.69; N 2.82 7.61 -3.68; Ti 3.70 0.09 -2.73; Ti 1.04 1.60 -2.70; Ti 1.05 13.67 -2.67; Ti 3.60 3.12 -2.66; Ti 1.07 7.64 -2.65; Ti 3.71 6.07 -2.63; Ti 0.99 4.65 -2.59; Ti 3.56 12.16 -2.58; Ti 3.66 9.10 -2.58; Ti 1.02 10.65 -2.54; O 1.93 0.09 -1.55; O 4.52 1.60 -1.46; O 4.40 13.86 -1.28; O 1.83 3.18 -1.28; O 1.85 12.17 -1.27; O 4.49 4.43 -1.25; Zr 2.68 5.06 -0.13; Hf 0.12 12.49 -0.03; Zr 2.66 10.15 -0.03; Hf 0.14 2.82 -0.01; Hf 0.03 7.78 0.02; Zr 3.01 15.07 0.18; Hf 5.22 5.12 17.35; Hf 0.13 10.20 17.40; Hf 0.11 0.06 17.45; Zr 2.69 7.59 17.46; Zr 2.75 12.67 17.48; Zr 2.70 2.55 17.51; O 0.99 11.68 18.87; O 3.73 10.36 18.87; O 3.73 4.34 18.89; O 1.04 2.96 18.93; O 0.91 8.88 18.97; O 1.06 5.81 19.00; Ta 4.54 2.80 20.18; Ta 1.84 1.32 20.19; Ta 4.48 11.88 20.20; Ta 4.50 14.89 20.20; Ta 1.81 13.33 20.22; Ta 4.52 5.86 20.23; Ta 4.46 8.81 20.23; Ta 1.88 10.32 20.25; Ta 1.92 4.35 20.26; Ta 1.81 7.37 20.28"}}, "notes_on_the_results": {"doubts": ["With the film polarised downwards, the top electrode's plane 1, counted from the film, slid over the next by 1.7 Å, out of its crystal's stacking."]}, "run_times": ["r²SCAN+rVV10 relaxation of the film's bulk crystal in VASP (12 atoms): 974 s on 32 vCPUs (AMD EPYC).", "r²SCAN+rVV10, PBEsol, LDA, RPBE, TASK band edges of the film's bulk crystal in VASP (12 atoms): 110 s on 32 vCPUs (AMD EPYC).", "HSE06 band edges of the film's bulk crystal in VASP (12 atoms): 2,856 s on 32 vCPUs (AMD EPYC).", "r²SCAN+rVV10 Berry phases and PBEsol optical permittivity of the film's bulk crystal in VASP (12 atoms): 1,084 s on 32 vCPUs (AMD EPYC).", "r²SCAN+rVV10 relaxation of an electrode's bulk crystal in VASP, 2 runs (8 atoms): 528 to 752 s each on 16 vCPUs (AMD EPYC).", "search for an interface's structure with the learned potential PET-MAD, 4 runs (142 atoms): 635 to 835 s each on 32 vCPUs (AMD EPYC, Intel Xeon).", "first relaxation of a capacitor with the learned potential PET-MAD, 15 runs (178 to 284 atoms): 22 to 48 s each on 8 vCPUs (AMD EPYC, Intel Xeon).", "r²SCAN+rVV10 relaxation of a capacitor in VASP, with steps from PET-MAD, 18 runs (178 to 284 atoms): 2,702 to 19,181 s each on 32 vCPUs (AMD EPYC, Intel Xeon).", "search for the contact between two electrodes with the learned potential PET-MAD (140 atoms): 72 s on 32 vCPUs (Intel Xeon).", "r²SCAN+rVV10 single point of a capacitor in VASP, with Bader charges by critic2, 2 runs (284 atoms): 3,906 to 4,728 s each on 32 vCPUs (Intel Xeon).", "PBEsol, LDA, RPBE single points of a capacitor in VASP, 2 runs (284 atoms): 6,146 to 8,259 s each on 32 vCPUs (AMD EPYC).", "PBEsol single point of a capacitor in VASP, 2 runs (284 atoms): 5,154 to 19,543 s each on 32 vCPUs (AMD EPYC).", "r²SCAN+rVV10 single point of a capacitor with spin in VASP, 2 runs (284 atoms): 13,003 to 15,761 s each on 32 vCPUs (AMD EPYC).", "TASK single point of a capacitor in VASP, 2 runs (284 atoms): 4,654 to 5,419 s each on 32 vCPUs (AMD EPYC, Intel Xeon).", "r²SCAN+rVV10 band edges and Berry phase of a crystal that repeats the film's middle in VASP, 2 runs (12 atoms): 78 to 106 s each on 32 vCPUs (AMD EPYC, Intel Xeon)."]}